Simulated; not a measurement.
{"defect": "P in place of Si", "passivant": "H", "place": "1.2 Å into the Si from interface 1, Si(001) under Si₃N₄", "stack": "Si₃N₄ on Si(001)", "series": ["H beside P on the Si site of Si in a stack of Si₃N₄ on Si(001), by its depth at interface 1, Si(001) under Si₃N₄"], "model": "The clean cell has 253 atoms and is 11.5 × 11.5 Å in the plane. It repeats 19 Å of Si and 10 Å of amorphous Si₃N₄, with no vacuum. In the plane the Si has r²SCAN's lattice constant (a = 5.444 Å). The film is one small network of about 2.9 g/cm³, which stands in for the glass. 12% of its atoms are H, which its band edges and permittivity leave out. The channel's atoms with one, two and three bonds to N number 1, 6 and 2 at interface 1, and 2, 5 and 3 at interface 2. The cell has one twofold N atom and one fourfold N atom. The cell is one of 48 networks that were annealed by switching bonds under a model of springs, with 18 H atoms on chosen sorts of site. The learned potential PET-MAD relaxed the lowest, and r²SCAN chose among eight for a low energy, a clean gap, a small field in the channel and a usual density. The cell was aged until 47 anneals and pushes with PET-MAD proposed nothing that r²SCAN put 0.01 eV lower. r²SCAN then relaxed its atoms and its period. A real interface has many local structures, and this is only one.", "method": "Plane-wave PAW DFT in our DFT code, with waves that fade out about a cutoff of 510 eV and end at 561, the one k-point (¼, ¼, ¼) and 0.01 eV of Gaussian smearing. The meta-GGA r²SCAN and the screened hybrid HSE06 each relaxed all the atoms, at a fixed lattice. The learned potential PET-MAD, which knows no charge, relaxed 50 starts of the bare defect and 86 with the passivant, and proposed their forms. Rough neutral single points, and then the relaxed states' orbitals, suggested which charges could be stable with the Fermi level between about -1.5 and 2.7 eV on HSE06's scale below. No charge past ±4 was tried, nor past ±2 in a cell that differs from the clean one only by an O atom or an added H. r²SCAN relaxed the likeliest forms, and any that were built by rule, with the charge +3, +2, +1, 0 or −1 when bare and +2, +1 or 0 with the passivant. In each charge that the bare defect or the passivated one held, it also relaxed any new form among the lowest two that another learned potential found from those forms and 32 or more distortions. For the bare and the passivated defect that search had two rounds, whose starts and forms are counted together, repeats included. The second had more and other distortions, and handed up to twice as many forms to r²SCAN. Since the first binding energies suggested that the two cells had settled differently, each was then also started from the other's stable states, with the passivant taken out or put in as ions. HSE06 relaxed the lowest of them, and further starts. Each charge's lowest state was then solved again with a free spin and a search for lower electronic states. A charge counts only if it stays at the defect, and its periodic images are removed by this study's own solution of Komsa and Pasquarello's model for layered dielectrics. The single points are only of the charges that HSE06 holds. So small a cell can't show a shallow level. A layer's band edges are calculated apart, in the same functional on a k-mesh, and lined up by the potential at its inner atoms. They are the bulk material's, and lack a thin layer's confinement, though a monolayer's are those of the lone sheet. A crystal's have r²SCAN's shift from spin–orbit coupling, which nothing else has, and a glass's lie in the tails of its bands. No energy has vibrations or temperature.", "known_errors": "Against 10 measured activation energies of H₂'s reaction with dangling bonds and of the H's loss, with zero-point terms, HSE06 was 0.35 eV off on average (16% of their size). That missed our marks, but beat predicting no change between like cases. The others' mean misses were: HISS 0.36 eV (17%), r²SCAN 0.39 eV (18%). At the Si and Ge of a channel, its barriers counted from H₂ in the gas were on average 0.33 eV too low (21%), and its energies to free an H atom 0.48 eV too high (18%). Some of the measured barriers count from H₂ dissolved in the oxide, which could move that first error by 0.1 eV (6%) either way. Those are all in Si, SiGe, SiC or SiO₂, and no other material's, passivant's or step's energy was checked. r²SCAN's anharmonic X–H stretches were on average 2.6% from 12 measured ones, some of them on free surfaces. That failed our check, as it did no better between like cases than predicting no change. Against 10 measured levels of dangling bonds at Si and SiC under SiO₂, HSE06 was 0.58 eV off on average (28% of the gap). That failed our check, as it did no better between like cases than predicting no change. On Si its +1/0 levels were on average 0.31 eV too low (28%), and its 0/−1 levels 0.13 eV too high (12%). On SiC those of a C adatom over a second-layer C, which may not be the measured centre, were 2.01 eV too high (62%). Against 46 measured levels of main-group defects in bulk crystals, placed in the middle of such stacks' channels, HSE06 gave a value for 43, and was 0.13 eV off on average (7% of the gap). That missed our marks, but beat predicting no change between like cases. Against 24 measured levels of transition metals placed likewise, HSE06 was 0.18 eV off on average (13% of the gap). That passed our check. Against 9 measured levels in insulators, which are less surely assigned, HSE06 gave a value for 7, and was 0.54 eV off on average (8% of the insulator's calculated gap), mostly too low. That missed our marks, but beat predicting no change between like cases. Against 36 measured valence offsets at insulators, HSE06 was 0.73 eV off on average (36% of their size), mostly too low. That missed our marks, but beat predicting no change between like cases. HSE06's isotropic hyperfine couplings were a median of 22% from 9 measured ones. That missed our marks, but beat predicting no change between like cases. This stack's HSE06 barrier for holes from Si into amorphous Si₃N₄, as a mean over its interfaces, is 0.43 eV (23%) under the median of 5 laboratories' measurements. This stack's HSE06 barrier for electrons from the valence edge of Si into amorphous Si₃N₄, as a mean over its interfaces, is 0.20 eV (6%) under one laboratory's measurement. At the nitride's K centre (a dangling bond on Si with three N behind it), HSE06 had the neutral's spin on that Si, as measured, at 6 of 6 sites, and the measured negative U at 2 of 6 sites (with no value at 1). The mean of its two levels was 1.22 eV too low (27% of the gap). This is no independent check. A 4×4 k-mesh moved r²SCAN's formation energies of seven defects by up to 0.03 eV (about 1%) in a stack on Si that is 12 Å wide, and a Si vacancy's by 0.18 eV (about 5%) in one of 11 Å. The search for forms had one round unless the method says two, and it can miss a lower one, above all in a glass. After one round, a harder search put some charge over 0.1 eV lower in r²SCAN in 18 of 70 random defects, by 0.55 eV on average (19% of those formation energies) and up to 1.3. After two, a third round did so in 8 of 50 others, by 0.47 eV on average (23% of those formation energies) and up to 1.0. A state with fewer than two unpaired electrons had our DFT code's light search for lower electronic states, and its standard one lowered none of 180 such states. In 139 defects, VASP's r²SCAN levels on the same structures differed by 0.02 eV on average (0.8% of the first layer's HSE06 gap). In 73 cases drawn at random, a wider search from another seed found a passivated form over 0.1 eV lower in r²SCAN for 21, by up to 3.44 eV (74% of its binding energy). In 69 cases, VASP's r²SCAN binding energy on the same structures differed by 0.03 eV on average (0.5%).", "notes": ["The lone interstitial: In HSE06's charge +1 it brings the new bonds Si55–H254 and Si65–H254. In HSE06's charge −1 it brings the new bond Si55–H254.", "At a level outside the gap of Si, one of the two charges would in time give its carrier to those bands. It stays at the defect here, since this thin cell's gap is wider or its own atoms hold it."], "conventions": "Edges, levels and orbitals count from each functional's own valence edge of Si, where that layer comes nearest to the bare defect, though a lone interstitial inside that layer counts from the edge at its own place. A built-in field makes that edge vary with depth, which moves any energy that changes the charge. A binding energy is what it takes to remove the passivant, and a reaction energy is negative where passivation gives energy off. An energy at an edge or at mid-gap has the Fermi level there in Si, and each defect in its lowest held charge. Atoms keep their numbers in the clean stack, added ones follow those, and z runs across the layers. Each near atom is at its periodic image nearest the defect, so a bond may cross the cell's edge. An IAO charge is an atom's charge in our DFT code's intrinsic atomic orbitals.", "band_edges_eV": {"HSE06": {"Si": {"valence": 0.0, "conduction": 1.13}, "amorphous Si₃N₄": {"valence": -1.52, "conduction": 2.93}}, "HISS": {"Si": {"valence": 0.0, "conduction": 1.41}, "amorphous Si₃N₄": {"valence": -1.79, "conduction": 3.48}}, "TASK": {"Si": {"valence": 0.0, "conduction": 1.0}, "amorphous Si₃N₄": {"valence": -1.41, "conduction": 3.11}}, "r²SCAN": {"Si": {"valence": 0.0, "conduction": 0.76}, "amorphous Si₃N₄": {"valence": -1.17, "conduction": 2.38}}, "G₀W₀ from HSE06, in the bulk crystal, on HSE06's scale, with no like correction to the defect's levels": {"known_error": "G₀W₀'s edges aren't shown to be better than the hybrids'. It has no vertex terms or vibrations, its gap of Si is 1.41 eV, or 26% over the 1.12 measured at room temperature, and a start from r²SCAN made seven crystals' gaps 6 to 15% narrower.", "Si": {"valence": -0.55, "conduction": 0.86}}}, "binding_energy_eV": {"against a free H atom": {"with both in charge +1": {"HSE06": 1.59, "HISS": 1.63, "r²SCAN": 1.69}, "with both in charge 0": {"HSE06": 3.11, "HISS": 3.2, "r²SCAN": 3.09}, "at the valence edge": {"HSE06": 2.1, "HISS": 2.25, "r²SCAN": 1.94}, "at mid-gap": {"HSE06": 2.17, "HISS": 2.22, "r²SCAN": 2.31}, "at the conduction edge": {"HSE06": 2.73, "HISS": 2.92, "r²SCAN": 2.69}}, "against interstitial H, as found at one place 8.5 Å into the Si": {"at the valence edge, where HSE06 gives that the charge +1": {"r²SCAN": 0.56}, "at mid-gap, where HSE06 gives that the charge +1": {"HSE06": 1.21, "r²SCAN": 1.32}, "at the conduction edge, where HSE06 gives that the charge −1": {"HSE06": 1.8, "r²SCAN": 1.8}}}, "reaction_energy_at_mid-gap_eV": {"exchanging atoms with H₂ molecules": {"HSE06": 0.1, "HISS": 0.05, "r²SCAN": 0.02}}, "effect on the gap of Si": {"bare, it has the charge +1 across the gap, as a fixed charge or an ionised donor; with the passivant, it has a deep level in the gap": ["HSE06", "HISS"], "bare, it has the charge +1 across the gap, as a fixed charge or an ionised donor; with the passivant, it is neutral across the gap": ["TASK", "r²SCAN"]}, "lowest_held_charges_as_the_Fermi_level_rises_through_that_gap": {"bare": {"HSE06": ["+1"], "HISS": ["+1"], "TASK": ["+1"], "r²SCAN": ["+1"]}, "passivated": {"HSE06": ["+2", "0"], "HISS": ["+2", "0"], "TASK": ["0"], "r²SCAN": ["0"]}}, "charge_transition_levels_eV": {"bare": {"+1/0, which are never the lowest together in HSE06": {"HSE06": 1.51, "HISS": 1.68, "TASK": 1.3, "r²SCAN": 1.16}, "+1/−1": {"HSE06": 1.39, "HISS": 1.64, "TASK": 1.23, "r²SCAN": 1.11}, "0/−1, which are never the lowest together in HSE06": {"HSE06": 1.28, "HISS": 1.6, "TASK": 1.16, "r²SCAN": 1.06}}, "passivated": {"+2/+1, which are never the lowest together in HSE06": {"HSE06": 0.52, "HISS": 0.62, "TASK": 0.09, "r²SCAN": 0.15}, "+2/0": {"HSE06": 0.25, "HISS": 0.37, "TASK": -0.17, "r²SCAN": -0.04}, "+1/0, which are never the lowest together in HSE06": {"HSE06": -0.02, "HISS": 0.11, "TASK": -0.44, "r²SCAN": -0.24}}}, "agreement_of_the_functionals": {"spread_of_the_binding_energy_at_mid-gap": "0.14 eV, or 6% of HSE06's binding energy", "all_give_the_reaction_with_the_elements_one_sign": true}, "bare_at_mid-gap_in_HSE06": [{"charge": "+1", "net_spin_moment_mu_B": 0, "atoms": [{"atom": "P254", "bonds_angstrom": {"N225": 1.695, "N219": 1.73, "Si103": 2.318, "Si104": 2.394}, "bond_angles_degrees": [101.9, 103.0, 109.5, 112.4, 112.7, 117.4], "iao_charge": 0.95}], "new_bonds_angstrom": {"Si103–P254": 2.32, "Si104–P254": 2.39, "N219–P254": 1.73, "N225–P254": 1.69}, "largest_move_of_a_host_atom_angstrom": {"within 5 Å": 0.08, "beyond": 0.05}, "included_correction_for_periodic_images_eV": 0.07}], "passivated_in_HSE06": [{"charge": "+2", "net_spin_moment_mu_B": 0, "atoms": [{"atom": "P254", "bonds_angstrom": {"N225": 1.71, "N219": 1.728, "Si103": 2.325, "Si104": 2.389}, "bond_angles_degrees": [101.2, 103.0, 109.9, 111.9, 112.6, 118.4], "iao_charge": 0.93}, {"atom": "H255", "bonds_angstrom": {"N238": 1.022}, "iao_charge": 0.3}], "new_bonds_angstrom": {"Si103–P254": 2.33, "Si104–P254": 2.39, "N219–P254": 1.73, "N225–P254": 1.71, "N238–H255": 1.02}, "largest_move_of_a_host_atom_angstrom": {"within 5 Å": 0.31, "beyond": 0.06}, "included_correction_for_periodic_images_eV": 0.32}, {"charge": "+1", "net_spin_moment_mu_B": 1, "atoms": [{"atom": "P254", "bonds_angstrom": {"N225": 1.676, "Si104": 2.277, "Si103": 2.277}, "bond_angles_degrees": [112.8, 115.3, 125.8], "iao_charge": 0.45}, {"atom": "H255", "bonds_angstrom": {"N219": 1.012}, "iao_charge": 0.31}], "new_bonds_angstrom": {"Si103–P254": 2.28, "Si104–P254": 2.28, "N219–H255": 1.01, "N225–P254": 1.68}, "largest_move_of_a_host_atom_angstrom": {"within 5 Å": 0.4, "beyond": 0.12}, "hirshfeld_spins": {"P254": 0.47, "N219": 0.08}, "hyperfine_couplings_MHz": [{"atom": "P254", "isotope": "P-31", "isotropic": 369.4, "principal_values": [139.6, 150.5, 818.1]}, {"atom": "Si94", "isotope": "Si-29", "isotropic": -28.1, "principal_values": [-38.5, -23.1, -22.7]}, {"atom": "Si91", "isotope": "Si-29", "isotropic": -26.5, "principal_values": [-34.3, -23.3, -22.0]}, {"atom": "N219", "isotope": "N-14", "isotropic": 18.3, "principal_values": [13.6, 13.7, 27.6]}], "localised_orbitals": [{"eV": 0.48, "spin": "down", "filling": 0.0, "share_on_the_near_atoms": 0.74, "largest_shares": {"P254": 0.37, "N219": 0.06, "N225": 0.06}}], "included_correction_for_periodic_images_eV": 0.07}, {"charge": "0", "net_spin_moment_mu_B": 0, "atoms": [{"atom": "P254", "bonds_angstrom": {"N219": 1.626, "N225": 1.652, "Si103": 2.295, "Si104": 2.462}, "bond_angles_degrees": [93.2, 100.0, 103.3, 109.9, 115.9, 133.8], "iao_charge": 1.04}, {"atom": "H255", "bonds_angstrom": {"Si109": 1.485}, "iao_charge": -0.14}, {"atom": "Si109", "bonds_angstrom": {"H255": 1.485, "N211": 1.779, "Si100": 2.339, "Si105": 2.406}, "bond_angles_degrees": [94.9, 102.9, 106.5, 107.1, 112.9, 130.3], "iao_charge": 0.54, "iao_charge_in_the_clean_stack": 0.8}, {"atom": "N219", "bonds_angstrom": {"P254": 1.626, "Si186": 1.728, "Si184": 1.935}, "bond_angles_degrees": [87.8, 94.8, 177.0], "iao_charge": -1.1, "iao_charge_in_the_clean_stack": -1.04}], "new_bonds_angstrom": {"Si103–P254": 2.29, "Si104–P254": 2.46, "Si109–H255": 1.49, "Si184–N219": 1.93, "N219–P254": 1.63, "N225–P254": 1.65}, "broken_bonds_angstrom": {"Si109–N219": 3.68}, "largest_move_of_a_host_atom_angstrom": {"within 5 Å": 1.31, "beyond": 0.19}, "included_correction_for_periodic_images_eV": -0.01, "near_atoms_angstrom": {"H255": [0.19, 1.24, 0.26], "P254": [-0.19, -1.24, -0.26], "N219": [-0.8, -0.7, 1.15], "Si104": [1.92, -0.86, -1.46], "Si109": [-0.01, 2.66, -0.14], "N225": [0.08, -2.76, 0.33], "Si103": [-1.96, -1.02, -1.7], "Si186": [-1.4, -0.04, 2.63], "Si184": [-0.71, -2.42, 2.03], "Si97": [2.0, 1.06, -2.83], "Si100": [-1.81, 2.71, -1.63], "N239": [-1.53, 1.64, 2.87], "Si105": [2.12, 2.87, -1.23], "N211": [-0.66, 3.49, 1.29], "N238": [-2.39, -2.86, 1.82], "Si174": [-2.18, 3.03, 2.04], "Si110": [0.4, -4.29, -0.45], "Si181": [0.47, 3.83, 2.62], "N245": [2.04, 3.93, 1.78]}}], "hydrogen's_vibrations_in_r²SCAN": {"charge": "0", "stretches_with_only_that_bond's_atoms_moving_per_cm": [{"bond": "Si109–H255", "length_angstrom": 1.485, "with_H": {"harmonic": 2212, "anharmonic_fundamental": 2149}, "with_D": {"harmonic": 1592, "anharmonic_fundamental": 1559}}], "harmonic_modes_of_its_H_with_all_other_atoms_held_per_cm": [588, 772, 2182], "their_zero_point_energy_eV": {"H": 0.22, "D": 0.155}}, "higher_forms_with_the_passivant": {"charge +2": {"HSE06": [{"eV_higher": 0.16, "net_spin_moment_mu_B": 0, "new_bonds_angstrom": {"Si103–P254": 2.32, "Si104–P254": 2.42, "N219–P254": 1.71, "N225–P254": 1.69, "N225–H255": 1.02}, "broken_bonds_angstrom": {"Si110–N225": 2.94}}], "r²SCAN": [{"eV_higher": 0.11, "net_spin_moment_mu_B": 0, "new_bonds_angstrom": {"Si103–P254": 2.32, "Si104–P254": 2.42, "N219–P254": 1.72, "N225–P254": 1.69, "N225–H255": 1.02}, "broken_bonds_angstrom": {"Si110–N225": 2.93}}, {"eV_higher": 0.2, "net_spin_moment_mu_B": 0, "new_bonds_angstrom": {"Si103–P254": 2.32, "Si104–P254": 2.38, "N219–P254": 1.81, "N219–H255": 1.03, "N225–P254": 1.68}, "broken_bonds_angstrom": {"Si109–N219": 2.28}}, {"eV_higher": 0.27, "net_spin_moment_mu_B": 0, "new_bonds_angstrom": {"Si103–P254": 2.32, "Si104–P254": 2.42, "N219–P254": 1.72, "N219–H255": 1.02, "N225–P254": 1.67}, "broken_bonds_angstrom": {"Si109–N219": 3.22}}, {"eV_higher": 0.37, "net_spin_moment_mu_B": 0, "new_bonds_angstrom": {"Si103–P254": 2.31, "Si104–P254": 2.39, "N219–P254": 1.76, "N225–P254": 1.71, "N229–H255": 1.03}}, {"eV_higher": 0.59, "net_spin_moment_mu_B": 0, "new_bonds_angstrom": {"Si103–P254": 2.29, "Si104–P254": 2.37, "Si104–H255": 1.56, "Si113–H255": 1.71, "N219–P254": 1.72, "N225–P254": 1.69}, "broken_bonds_angstrom": {"Si104–Si113": 3.16}}]}, "charge +1": {"r²SCAN": [{"eV_higher": 0.03, "net_spin_moment_mu_B": 1, "new_bonds_angstrom": {"Si103–P254": 2.32, "Si104–P254": 2.42, "N219–P254": 1.71, "N219–H255": 1.02, "N225–P254": 1.67}, "broken_bonds_angstrom": {"Si109–N219": 3.47}}, {"eV_higher": 0.29, "net_spin_moment_mu_B": 1, "new_bonds_angstrom": {"Si103–P254": 2.33, "Si104–P254": 2.43, "N219–P254": 1.72, "N225–P254": 1.67, "N225–H255": 1.02}, "broken_bonds_angstrom": {"Si110–N225": 2.98}}]}, "charge 0": {"HSE06": [{"eV_higher": 0.04, "net_spin_moment_mu_B": 0, "new_bonds_angstrom": {"Si103–P254": 2.28, "Si104–P254": 2.48, "Si109–H255": 1.48, "N219–P254": 1.59, "N225–P254": 1.68}, "broken_bonds_angstrom": {"Si109–N219": 3.35}}, {"eV_higher": 0.09, "net_spin_moment_mu_B": 0, "new_bonds_angstrom": {"Si103–P254": 2.26, "Si104–P254": 2.23, "N219–H255": 1.03, "N225–P254": 1.71}}], "r²SCAN": [{"eV_higher": 0.15, "net_spin_moment_mu_B": 0, "new_bonds_angstrom": {"Si103–P254": 2.27, "Si104–P254": 2.23, "N219–H255": 1.03, "N225–P254": 1.72}}, {"eV_higher": 0.67, "net_spin_moment_mu_B": 0, "new_bonds_angstrom": {"Si103–P254": 2.31, "Si104–P254": 2.44, "Si184–N219": 1.76, "N219–P254": 1.74, "N225–P254": 1.79, "N229–H255": 1.01}, "broken_bonds_angstrom": {"Si109–N219": 3.51, "Si184–N229": 2.83}}, {"eV_higher": 0.85, "net_spin_moment_mu_B": 0, "new_bonds_angstrom": {"Si103–P254": 2.51, "Si104–P254": 2.36, "N219–P254": 1.85, "N225–P254": 1.74, "P254–H255": 1.44}}, {"eV_higher": 1.0, "net_spin_moment_mu_B": 0, "new_bonds_angstrom": {"Si103–P254": 2.31, "Si104–P254": 2.4, "Si105–H255": 1.65, "N219–P254": 1.74, "N225–P254": 1.71}, "broken_bonds_angstrom": {"Si95–Si105": 2.93}}, {"eV_higher": 1.21, "net_spin_moment_mu_B": 0, "new_bonds_angstrom": {"Si103–P254": 2.3, "Si104–P254": 2.46, "Si184–N219": 1.81, "N219–P254": 1.7, "N225–P254": 1.76, "N225–H255": 1.02}, "broken_bonds_angstrom": {"Si109–N219": 3.52, "Si184–N225": 2.7}}, {"eV_higher": 1.46, "net_spin_moment_mu_B": 0, "new_bonds_angstrom": {"Si103–P254": 2.3, "Si104–P254": 2.42, "Si184–N219": 1.87, "N219–P254": 1.64, "N225–P254": 1.71, "N238–H255": 1.02}, "broken_bonds_angstrom": {"Si109–N219": 3.36}}]}}, "run_times": ["r²SCAN relaxation in our DFT code, 24 runs (253 to 254 atoms): 48 to 325 s each on 16 vCPUs (AMD EPYC, Intel Xeon).", "search of the defect's forms with the learned potential PET-MAD, 6 runs (253 to 254 atoms): 352 to 778 s each on 16 vCPUs (AMD EPYC, Intel Xeon).", "r²SCAN single point with a search for lower states in our DFT code, 4 runs (253 to 254 atoms): 81 to 164 s each on 16 vCPUs (AMD EPYC).", "r²SCAN rough single points on the proposed forms in our DFT code, 15 runs (253 to 254 atoms): 26 to 152 s each on 16 vCPUs (AMD EPYC, AMD EPYC 9755, Intel Xeon).", "r²SCAN relaxation in our DFT code, 56 runs (253 to 254 atoms): 11 to 28 s each on one H100.", "relaxations with a learned potential, and not DFT, 19 runs (253 to 254 atoms): 5 to 15 s each on one shared H100.", "r²SCAN single point with a search for lower states in our DFT code, 7 runs (253 to 254 atoms): 10 to 20 s each on one H100.", "HSE06 relaxation in our DFT code (253 atoms): 280 s on 16 vCPUs (AMD EPYC).", "HSE06 single point with a search for lower states in our DFT code (253 atoms): 389 s on 32 vCPUs (AMD EPYC).", "HSE06 relaxation in our DFT code, 15 runs (253 to 254 atoms): 14 to 33 s each on one H100.", "HSE06 single point with a search for lower states in our DFT code, 7 runs (253 to 254 atoms): 30 to 36 s each on one H100.", "HISS single point with a search for lower states in our DFT code, 6 runs (253 to 254 atoms): 44 to 56 s each on one H100.", "HISS single point with a search for lower states in our DFT code (253 atoms): 376 s on 32 vCPUs (AMD EPYC).", "TASK single point with a search for lower states in our DFT code, 6 runs (253 to 254 atoms): 11 to 14 s each on one H100.", "TASK single point with a search for lower states in our DFT code (253 atoms): 80 s on 16 vCPUs (AMD EPYC).", "r²SCAN displacements of hydrogen in our DFT code (254 atoms): 421 s on 16 vCPUs (Intel Xeon 6975P-C).", "HSE06 relaxation in our DFT code (254 atoms): 26 s on one H200.", "HSE06 single point with a search for lower states in our DFT code, 2 runs (254 atoms): 33 s each on one H200."]}